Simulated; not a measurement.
{"formula": "NiPd8Au2", "space_group": "P-1", "property": "Bader charges", "method": {"name": "r²SCAN, with Bader's analysis of the density", "program": "our DFT code", "known_error": "In our tests on over 100 crystals, our DFT code's and VASP's mean charges of an element differed by 0.01 e in the median, and by about 0.3 e at most, in perchlorates, where our DFT code's match a calculation with all the electrons."}, "notes": ["Sites are numbered by element in the order of the structure's list, and are given only where an element's atoms differ by 0.05 e or more.", "A Bader charge is not an oxidation state: in a salt it's usually smaller, and in an alloy it also counts how the atoms share the space.", "Our own script averages the atoms' charges, and gives any maximum of the density on a bond between two like atoms of a non-metal or metalloid to those atoms.", "Electrons between the atoms, as in an electride, count as an atom's unless the density has a maximum there.", "The values leave out spin–orbit coupling.", "The remaining notes are on the crystal's structure and ground state.", "r²SCAN can give a metal moments that are too large, or that the real one lacks, and can choose the wrong order."], "structure": {"cell": {"a": 4.824, "b": 4.809, "c": 7.313, "alpha": 83.86, "beta": 90.04, "gamma": 80.63}, "sites": [["Ni", "1a", 0, 0, 0], ["Pd", "2i", 0.0912, 0.4507, 0.176], ["Pd", "2i", 0.1794, 0.9073, 0.3546], ["Pd", "2i", 0.2696, 0.3656, 0.5434], ["Pd", "2i", 0.4536, 0.2684, 0.9105], ["Au", "2i", 0.3591, 0.8188, 0.7284]], "relaxed_in": "r²SCAN", "starting_structure": "a calculated one from the Alexandria database"}, "values": {"mean_charges_e": {"Ni": 0.48, "Pd": -0.01, "Au": -0.19}, "charges_of_unlike_sites_e": {"Pd1": -0.04, "Pd2": -0.01, "Pd3": 0.02, "Pd4": -0.02}, "mean_basin_volumes_Å3": {"Ni": 11.3, "Pd": 15.1, "Au": 17.1}}, "ground_state": {"method": "r²SCAN", "program": "our DFT code", "energy_above_hull_meV_per_atom": 19, "magnetic_order": "ferromagnetic"}, "run_times": {"this_property": ["Our DFT code, r²SCAN single point with Bader charges (11 atoms, 576 k-points, spin-polarised): 3.1 min on 16 vCPUs (Intel Xeon)."]}}